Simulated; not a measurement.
{"material": "amorphous SiO₂/largely crystalline HfO₂ with an oxide layer of 75% Ba and 25% Ag", "family": "dipole layers between amorphous silica and largely crystalline hafnia", "design": {"dopant": "Ba", "codopant": "Ag", "share": 25}, "added_cations_1e14_per_cm2": {"Ag": 1.81, "Ba": 5.44}, "method": "Learned potentials made this structure. NEP89 quenched the two films, and PET-MAD relaxed them, and then, with every mass set to 25 u, melted the middle of the stack at 5000 K, held it at 3200 K for 4.5 ps, cooled it to 1400 K in 9 ps and then to 100 K, and relaxed it. r²SCAN at 500 eV (PAW, Γ point, dipole correction) then relaxed it for up to 12 steps, towards 0.12 eV/Å. Atoms tagged 0 stayed where the potentials put them, and those tagged 2 moved as one body. The undoped stacks' and crystalline oxides' values were calculated beforehand in the DFT code, with the same PAW files. A threshold shift is the vacuum step of a blank, which is the same stack with a layer of HfO₂, less this stack's.", "check_against_measurements": "This method missed its check: for six elements, differences between mean shifts were 0.32 V off, where 0.25 was allowed and predicting no change gives 0.44. That supports a large change's direction, and not its size. The other quantities are unchecked. No measured shift was compared for Ag. No measured shift was compared for Ba.", "limits": "There is no silicon channel, gate metal or fixed charge, and the layer was put at the interface by hand. The potentials have no explicit long-range electrostatics. PET-MAD's energies favour large dipoles more than r²SCAN's do, so it probably exaggerates differences between layers. The slab's free faces can set its gap. The melt's height is fixed by an assumed volume for each oxide, which the added thickness mostly repeats.", "note": "This is one small glass. Its step scatters from glass to glass by 0.6 to 1.2 V, depending on the layer, so only the mean of many is a prediction. A state's shares are as the DFT code divides it among the atoms, and another division would give other shares.", "zero_of_the_shifts": "The blank only adds HfO₂ to HfO₂, which should shift nothing, yet its vacuum step lies 0.26 ± 0.05 V from that of the stack with no layer, for an unknown cause. So the zero of these shifts is unsure by about that much, and those from the blank were mostly more negative than the measured ones.", "threshold_shift_of_all_cells_V": {"mean": -1.365, "standard_error": 0.095, "cells": 126, "mean_from_the_stack_with_no_layer": -1.102}, "r2SCAN": {"vacuum_step_hafnia_less_silica_eV": -0.633, "slab_gap_eV": 3.428, "highest_filled_state_shares": {"O": 0.52, "Si": 0.01, "Hf": 0.03, "Ba": 0.01, "Ag": 0.43}, "lowest_empty_state_shares": {"O": 0.51, "Si": 0.04, "Hf": 0.1, "Ba": 0.07, "Ag": 0.27}, "threshold_shift_V": -0.317, "largest_force_left_eV_per_angstrom": 0.056, "dopants": {"Ag": {"effective_coordination_number": 2.82, "oxygen_bond_angstrom": 2.301, "share_of_its_oxygens_on_Si": 0.71, "share_of_its_oxygens_on_Hf": 0.29}, "Ba": {"effective_coordination_number": 5.9, "oxygen_bond_angstrom": 2.773, "share_of_its_oxygens_on_Si": 0.46, "share_of_its_oxygens_on_Hf": 0.64}}, "Si_O_Si_bridges": 42, "oxygens_on_one_Si": 12, "O_O_bonds": 0}, "structure_from_the_learned_potentials": {"cell_angstrom": [10.5, 10.5, 29.0], "elements": "O O O O Si O O Si O O O Si O O Si O O Si O O O O O O O O O O Si O Si O Si O O Si O Si O O O O Si O Si O O Si O O Si Si Si O O Si O O O O O Si Si O Si Si O Si Si Si O O O O O O O O O O Hf Hf Hf Hf Hf O Hf O O Hf Hf O O O O O O O O Hf O O O Hf Hf O Hf O O Hf Hf O Hf O O Hf O O O O O O Hf O O Hf Hf Hf O O Hf Hf Hf O Hf O O O O O O O O O O Ba O O Ba Ba Ba O O Ba Ag Ag O O Ba", "tags": "010000101011000010001100101101100111011101101010101010001111111000110110212121212221211122121222221122121221111222212111122112112111222211111221111111111111111", "positions_angstrom": [[1.927, 1.31, 7.474], [8.808, 6.508, 9.678], [3.949, 4.829, 5.702], [0.362, 1.265, 5.353], [1.901, 1.433, 5.841], [4.692, 8.739, 5.218], [2.083, 4.032, 15.431], [2.369, 4.428, 5.832], [10.094, 1.621, 11.75], [0.579, 6.617, 7.276], [10.434, 6.517, 11.842], [5.11, 8.569, 13.287], [9.398, 4.539, 7.054], [5.057, 4.369, 7.903], [8.849, 8.543, 5.898], [2.846, 0.21, 5.326], [0.63, 9.63, 11.93], [0.757, 1.27, 8.59], [10.086, 7.746, 5.177], [2.122, 8.178, 5.697], [8.599, 10.003, 12.278], [9.448, 4.692, 15.82], [7.41, 8.107, 5.265], [7.438, 3.297, 8.279], [5.608, 2.581, 9.924], [5.612, 6.641, 6.512], [4.801, 8.053, 9.487], [2.264, 8.309, 10.269], [5.364, 5.053, 6.472], [9.678, 4.141, 11.146], [2.98, 2.279, 12.282], [6.166, 9.104, 7.336], [8.04, 3.655, 6.802], [3.846, 3.354, 13.147], [0.501, 5.28, 9.384], [8.858, 8.049, 9.118], [9.86, 1.13, 7.786], [10.072, 0.215, 12.534], [3.807, 1.385, 11.212], [0.509, 2.618, 9.437], [2.357, 2.89, 5.279], [7.713, 8.91, 9.964], [7.917, 4.426, 15.184], [6.804, 4.389, 5.991], [0.224, 2.905, 11.002], [1.598, 4.3, 7.288], [4.133, 8.829, 11.968], [5.981, 8.136, 6.029], [6.343, 0.358, 11.335], [1.528, 5.65, 5.078], [5.201, 1.115, 10.42], [9.491, 1.085, 6.198], [6.171, 3.888, 9.125], [8.904, 10.156, 5.747], [3.611, 9.394, 7.524], [0.962, 7.053, 5.759], [1.736, 3.187, 11.612], [10.268, 8.642, 9.594], [3.729, 6.292, 11.11], [1.256, 0.18, 9.644], [5.224, 9.751, 14.358], [7.285, 9.522, 11.427], [3.755, 7.846, 10.731], [8.875, 8.168, 7.472], [4.966, 9.235, 8.415], [0.256, 5.11, 7.792], [6.395, 5.039, 10.145], [9.934, 5.693, 10.584], [3.306, 9.262, 5.925], [1.001, 9.274, 10.382], [5.045, 0.16, 9.152], [8.444, 2.309, 5.978], [2.556, 6.616, 23.86], [9.956, 7.794, 19.266], [2.552, 1.367, 23.863], [9.508, 2.458, 19.404], [6.053, 9.057, 23.919], [1.851, 6.464, 17.669], [4.301, 1.407, 21.909], [6.991, 2.91, 18.936], [9.554, 5.245, 22.389], [4.304, 2.66, 23.493], [0.805, 7.909, 23.49], [0.101, 0.489, 16.116], [7.802, 7.91, 23.49], [2.374, 1.349, 13.441], [0.857, 9.317, 19.814], [9.468, 10.292, 20.215], [7.803, 1.409, 21.908], [0.804, 2.659, 23.491], [0.852, 6.182, 19.495], [2.554, 9.057, 23.922], [4.807, 2.477, 15.953], [0.805, 4.131, 22.102], [0.8, 1.408, 21.907], [2.554, 3.808, 23.92], [9.552, 6.614, 23.861], [7.801, 6.659, 21.906], [1.028, 6.827, 15.044], [5.416, 3.258, 17.732], [6.052, 6.616, 23.861], [9.554, 3.805, 23.914], [2.511, 0.029, 20.214], [2.556, 10.495, 22.394], [0.888, 5.315, 16.319], [6.053, 1.367, 23.863], [6.054, 5.246, 22.39], [0.467, 10.032, 17.987], [9.604, 2.04, 16.578], [8.832, 9.273, 18.095], [4.15, 6.482, 19.554], [7.803, 9.382, 22.103], [6.054, 10.496, 22.393], [9.554, 9.054, 23.914], [6.054, 3.807, 23.917], [8.918, 3.602, 17.855], [4.302, 6.657, 21.904], [7.363, 8.014, 18.507], [6.158, 0.104, 20.313], [4.541, 4.996, 18.18], [4.401, 8.457, 18.722], [4.303, 4.13, 22.103], [4.303, 7.908, 23.491], [4.552, 7.205, 13.964], [2.043, 0.962, 16.131], [7.804, 2.66, 23.491], [7.914, 1.332, 19.788], [7.912, 6.512, 19.736], [4.304, 9.38, 22.104], [4.393, 1.606, 18.525], [3.037, 2.336, 15.091], [4.42, 10.367, 19.472], [9.555, 10.495, 22.391], [0.808, 9.382, 22.104], [2.554, 5.245, 22.39], [7.803, 4.132, 22.102], [7.343, 5.913, 14.828], [9.192, 9.372, 16.161], [6.001, 5.924, 20.229], [2.566, 5.238, 20.224], [2.105, 7.8, 19.874], [9.554, 1.363, 23.863], [0.803, 6.656, 21.906], [10.186, 0.307, 14.12], [6.61, 8.4, 12.437], [5.964, 5.067, 12.56], [8.076, 5.378, 18.199], [7.725, 0.369, 18.062], [7.074, 1.134, 14.981], [1.608, 2.61, 19.626], [2.196, 5.675, 13.013], [7.184, 3.629, 16.476], [0.311, 4.505, 18.17], [9.29, 7.665, 14.022], [3.233, 5.044, 9.327], [6.845, 6.903, 16.685], [9.592, 5.446, 20.349], [7.709, 3.452, 13.94], [3.221, 8.278, 16.082]]}, "structure_after_r2SCAN": {"cell_angstrom": [10.5, 10.5, 29.0], "elements": "O O O O Si O O Si O O O Si O O Si O O Si O O O O O O O O O O Si O Si O Si O O Si O Si O O O O Si O Si O O Si O O Si Si Si O O Si O O O O O Si Si O Si Si O Si Si Si O O O O O O O O O O Hf Hf Hf Hf Hf O Hf O O Hf Hf O O O O O O O O Hf O O O Hf Hf O Hf O O Hf Hf O Hf O O Hf O O O O O O Hf O O Hf Hf Hf O O Hf Hf Hf O Hf O O O O O O O O O O Ba O O Ba Ba Ba O O Ba Ag Ag O O Ba", "tags": "010000101011000010001100101101100111011101101010101010001111111000110110212121212221211122121222221122121221111222212111122112112111222211111221111111111111111", "positions_angstrom": [[1.927, 1.31, 7.474], [8.771, 6.497, 9.64], [3.949, 4.829, 5.702], [0.362, 1.265, 5.353], [1.901, 1.433, 5.841], [4.692, 8.739, 5.218], [2.036, 3.959, 15.336], [2.369, 4.428, 5.832], [9.99, 1.566, 11.636], [0.579, 6.617, 7.276], [10.376, 6.487, 11.812], [5.059, 8.496, 13.26], [9.398, 4.539, 7.054], [5.057, 4.369, 7.903], [8.849, 8.543, 5.898], [2.846, 0.21, 5.326], [0.587, 9.61, 11.913], [0.757, 1.27, 8.59], [10.086, 7.746, 5.177], [2.122, 8.178, 5.697], [8.545, 9.951, 12.254], [9.392, 4.604, 15.704], [7.41, 8.107, 5.265], [7.438, 3.297, 8.279], [5.623, 2.6, 9.942], [5.612, 6.641, 6.512], [4.784, 8.068, 9.492], [2.228, 8.295, 10.231], [5.364, 5.053, 6.472], [9.611, 4.114, 11.09], [2.917, 2.216, 12.212], [6.166, 9.104, 7.336], [8.04, 3.655, 6.802], [3.785, 3.292, 13.069], [0.477, 5.28, 9.38], [8.822, 8.046, 9.113], [9.86, 1.13, 7.786], [10.005, 0.192, 12.482], [3.748, 1.384, 11.095], [0.507, 2.634, 9.403], [2.357, 2.89, 5.279], [7.66, 8.899, 9.94], [7.874, 4.312, 15.079], [6.804, 4.389, 5.991], [0.15, 2.873, 10.965], [1.598, 4.3, 7.288], [4.065, 8.794, 11.962], [5.981, 8.136, 6.029], [6.288, 0.342, 11.323], [1.528, 5.65, 5.078], [5.184, 1.123, 10.383], [9.491, 1.085, 6.198], [6.176, 3.899, 9.12], [8.904, 10.156, 5.747], [3.611, 9.394, 7.524], [0.962, 7.053, 5.759], [1.641, 3.13, 11.619], [10.225, 8.638, 9.594], [3.693, 6.266, 11.048], [1.233, 0.172, 9.639], [5.167, 9.657, 14.35], [7.224, 9.5, 11.406], [3.712, 7.828, 10.709], [8.875, 8.168, 7.472], [4.966, 9.235, 8.415], [0.256, 5.11, 7.792], [6.414, 5.066, 10.115], [9.876, 5.67, 10.554], [3.306, 9.262, 5.925], [0.968, 9.262, 10.369], [5.075, 0.184, 9.099], [8.444, 2.309, 5.978], [2.484, 6.514, 23.72], [9.91, 7.7, 19.131], [2.48, 1.265, 23.723], [9.438, 2.364, 19.317], [5.982, 8.955, 23.779], [1.79, 6.378, 17.552], [4.229, 1.305, 21.769], [6.933, 2.824, 18.826], [9.482, 5.143, 22.249], [4.232, 2.558, 23.353], [0.733, 7.807, 23.351], [0.069, 0.442, 16.042], [7.731, 7.808, 23.35], [2.364, 1.239, 13.352], [0.802, 9.208, 19.701], [9.388, 10.184, 20.065], [7.731, 1.307, 21.768], [0.732, 2.557, 23.352], [0.779, 6.08, 19.372], [2.482, 8.955, 23.782], [4.765, 2.394, 15.841], [0.734, 4.029, 21.963], [0.728, 1.306, 21.767], [2.482, 3.706, 23.78], [9.481, 6.512, 23.721], [7.729, 6.557, 21.766], [0.958, 6.742, 14.941], [5.366, 3.182, 17.614], [5.98, 6.514, 23.721], [9.482, 3.703, 23.774], [2.449, -0.073, 20.077], [2.484, 10.393, 22.254], [0.823, 5.229, 16.211], [5.982, 1.265, 23.723], [5.982, 5.144, 22.25], [0.44, 9.953, 17.876], [9.574, 1.98, 16.522], [8.792, 9.194, 17.978], [4.062, 6.392, 19.428], [7.732, 9.28, 21.963], [5.982, 10.394, 22.253], [9.482, 8.952, 23.774], [5.982, 3.705, 23.778], [8.853, 3.531, 17.782], [4.23, 6.555, 21.764], [7.31, 7.952, 18.369], [6.096, -0.001, 20.177], [4.468, 4.899, 18.051], [4.337, 8.365, 18.59], [4.232, 4.028, 21.963], [4.232, 7.806, 23.351], [4.52, 7.111, 13.901], [2.003, 0.931, 16.064], [7.732, 2.558, 23.351], [7.838, 1.232, 19.655], [7.833, 6.432, 19.597], [4.232, 9.278, 21.964], [4.361, 1.509, 18.404], [3.002, 2.27, 14.996], [4.359, 10.272, 19.346], [9.484, 10.393, 22.251], [0.736, 9.28, 21.964], [2.482, 5.143, 22.25], [7.731, 4.03, 21.962], [7.284, 5.795, 14.709], [9.178, 9.304, 16.042], [5.927, 5.843, 20.082], [2.492, 5.134, 20.093], [2.055, 7.697, 19.755], [9.482, 1.261, 23.724], [0.731, 6.554, 21.766], [10.134, 0.356, 14.053], [6.548, 8.37, 12.394], [5.894, 4.968, 12.525], [8.002, 5.325, 18.051], [7.67, 0.285, 17.909], [7.051, 1.012, 15.001], [1.53, 2.489, 19.479], [2.152, 5.614, 12.951], [7.136, 3.537, 16.375], [0.248, 4.417, 18.059], [9.195, 7.573, 13.972], [3.197, 5.05, 9.274], [6.794, 6.85, 16.528], [9.507, 5.347, 20.205], [7.661, 3.325, 13.847], [3.145, 8.205, 16.02]]}, "run_times": ["melt and quench of 2 cells with the learned potential PET-MAD, 64 runs (159 atoms): 2,078 to 5,082 s each on 4 vCPUs (AMD EPYC, Intel Xeon).", "r²SCAN relaxation, 126 runs (159 atoms): 127 to 819 s each on 16 vCPUs (AMD EPYC, Intel Xeon).", "HSE06 single point, 4 runs (159 atoms): 568 to 1,014 s each on 16 vCPUs (AMD EPYC, Intel Xeon)."]}